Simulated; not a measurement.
{"series": "Substitutional Hf at the prismatic ⟨a⟩ edge dislocation in hcp elements", "what_changes": "the host", "about": "These values are gathered from the members' own records, and the series may have further members that aren't given here. A pair of members is compared in the methods that have both. The methods disagree on it if two put it in opposite orders, each by more than any stated margin, and it's otherwise too close to tell if one is within that margin. Signs are counted likewise. A percentage is null where the mean size is within the margin. Agreement between methods doesn't show that they're right.", "quantities": [{"quantity": "the binding energy at the best place found, in eV (positive for attraction)", "methods_and_checks": ["Plane-wave PAW DFT, on periodic arrays of dislocations 1 to 4 nm apart. PBEsol relaxed the structures, or RPBE those of Fe, Co and Ni, and the other methods are single points. This kind of calculation narrowly missed its check against measurements. r²SCAN gave 9 of 13 bindings within a factor of 1.5 (median error 18%), while H in Al, N in Fe, O in Ta and Ag in Al were 36 to 70% too weak. Differences between like cases had 13 of 16 signs right, but a median error of 53%, where 50% was allowed. That covers only the hosts Al, Fe, Ni, Cu, Ag, Ta and W."], "members": [{"member": "Ti"}, {"member": "Co", "note": "Its record lists doubts."}, {"member": "Zr", "note": "Its record lists doubts.", "PBEsol": 0.01, "r²SCAN": 0.03, "RPBE": 0.02}, {"member": "Ru"}]}]}